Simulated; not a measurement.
{"formula": "Ba3SrCa2W2O12", "space_group": "P1", "property": "elastic stiffness", "method": {"name": "r²SCAN, from the stresses under small strains with the atoms relaxed, at 0 K", "program": "dft", "known_error": "In our tests of r²SCAN on semiconductors and insulators without moments, the bulk modulus was typically 6% from the measured one (167 crystals), and the shear modulus 4%, mostly too high (57)."}, "notes": ["The values leave out spin–orbit coupling.", "The remaining notes are on the crystal's structure and ground state.", "In a wide-gap oxide of Ti, V, Nb, Ta, Mo or W, the gap in r²SCAN is typically 0 to 15% below the measured edge of absorption, by our tests."], "caution": "Some of these results are doubtful; see the notes after them.", "values": {"bulk_modulus_GPa": null, "shear_modulus_GPa": null, "young_modulus_GPa": null, "poisson_ratio": null, "elastically_stable": null, "elastic_constants_GPa": null, "density_g_per_cm3": 6.48}, "structure": {"cell": {"a": 5.899, "b": 5.933, "c": 10.186, "alpha": 73.31, "beta": 73.38, "gamma": 60.28}, "sites": [["Ba", "1a", 0, 0, 0], ["Ba", "1a", 0.2483, 0.2528, 0.2497], ["Ba", "1a", 0.5037, 0.498, 0.4997], ["Sr", "1a", 0.7371, 0.7574, 0.7556], ["Ca", "1a", 0.3742, 0.3765, 0.8724], ["Ca", "1a", 0.8753, 0.8751, 0.3777], ["W", "1a", 0.1252, 0.1252, 0.6278], ["W", "1a", 0.6261, 0.6258, 0.123], ["O", "1a", -0.0036, 0.455, 0.501], ["O", "1a", 0.0731, 0.9653, 0.5067], ["O", "1a", 0.1542, 0.3104, 0.745], ["O", "1a", 0.2762, 0.7945, 0.7516], ["O", "1a", 0.2724, 0.7233, 0.2272], ["O", "1a", 0.4852, 0.0343, 0.5312], ["O", "1a", 0.5022, 0.956, -0.0042], ["O", "1a", 0.5616, 0.4726, 1.0036], ["O", "1a", 0.6925, 0.7811, 0.2413], ["O", "1a", 0.7498, 0.2914, 0.2473], ["O", "1a", 0.7749, 0.1886, 0.7291], ["O", "1a", 0.9816, 0.5292, 0.0221]], "relaxed_in": "r²SCAN", "starting_structure": "a calculated one from the Materials Project"}, "ground_state": {"method": "r²SCAN", "program": "dft", "energy_above_hull_meV_per_atom": 8, "magnetic_order": "none"}, "notes_on_the_results": {"notes": ["A strain of about 1% moves atoms by up to 0.32 Å, too far for the stresses to be taken as linear in it, so there are no reliable elastic constants. The crystal is very soft along that motion, or unstable. Atoms of the site O1, counting that element's sites in the structure's order, move furthest, one of them roughly along [1−1−1], under the strain ε₆ = +1.5% (x along a and y in the plane of a and b).", "A linear fit to the stresses all the same gives, in GPa, C₁₁ = 185, C₁₂ = 87.4, C₁₃ = 94.1, C₂₂ = 210, C₂₃ = 86.4, C₃₃ = 184, C₄₄ = 35.1, C₅₅ = 73.1, C₆₆ = 36.4, C₁₄ = −2.2, C₁₅ = 11.4, C₁₆ = −9.5, C₂₄ = −1.1, C₂₅ = −6.2, C₂₆ = 4.5, C₃₄ = −5.1, C₃₅ = −4.5, C₃₆ = 1.5, C₄₅ = 7.2, C₄₆ = 17.6, C₅₆ = 1.1 (atoms relaxed under strains of about 1%, x along a and y in the plane of a and b). Hill's mean of those gives a bulk modulus of 124 GPa and a shear modulus of 43.8 GPa. These numbers may be far off, and don't count as results."]}, "run_times": {"this_property": ["r²SCAN relaxation in a fixed cell for the elastic constants, 9 runs (20 atoms, 75 k-points): from 2.0 min (5 steps) to 5.5 min (8 steps) on 4 vCPUs (Intel Xeon), summing to 27 min.", "r²SCAN relaxation in a fixed cell for the elastic constants, 2 runs (20 atoms, 75 k-points): 5 s (5 steps) and 6 s (6 steps) on one H100 GPU.", "r²SCAN relaxation in a fixed cell for the elastic constants (20 atoms, 75 k-points, 6 steps): 84 s on 16 vCPUs (Intel Xeon).", "Together these used 2.2 vCPU-hours and 10 s of an H100."]}}